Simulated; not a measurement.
{"formula": "MgRu2O6", "space_group": "P4_2/mnm", "property": "relaxed structure and formation energy", "method": {"name": "r²SCAN", "program": "dft", "known_error": "On oxides and halides in our tests, it missed measured formation enthalpies by 0.07 eV per atom and volumes by 1% on average. Its competing phases and elements may have used one too. Put on one zero, their energies agreed within 0.13 meV per atom in nine of ten, but about one magnetic run in fifty ended in another state."}, "notes": ["A learned potential took the relaxation's first steps, and DFT finished it. No distortion of lower symmetry was looked for, except any that an order of spins or orbitals brings, so the crystal may be unstable against one.", "The hull is built from a list of measured and predicted phases of these elements, in the same method. Most of those were relaxed by a learned potential and then loosely by DFT, which in a few left the potential's cell as it was.", "In our tests the cohesive energies of 22 transition metals missed by 0.4 eV per atom on average, and a compound carries its elements' errors in proportion.", "A label such as O1 counts that element's sites, in the structure's order.", "The formation energy is relative to hcp Mg, hcp Ru and O₂ molecules.", "The calculation leaves out spin–orbit coupling, which is strong on Ru, and can change or remove the moments, and with them the order and any gap.", "r²SCAN can choose the wrong magnetic order, or give one to a crystal that really has none."], "caution": "Some of these results are doubtful; see the notes after them.", "values": {"formation_energy_eV_per_atom": -1.529, "energy_above_hull_meV_per_atom": 0, "cohesive_energy_eV_per_atom": 5.01, "band_gap_eV": 0.23, "gap_is_direct": false, "least_direct_gap_eV": 0.35, "density_g_per_cm3": 5.6, "volume_Å3_per_atom": 10.62, "magnetic_order": "antiferromagnetic", "kind_of_order_is_decided_in_this_method": true, "net_moment_μB_per_formula_unit": 0.0, "dimensions_of_bonding": 3, "is_polar": false, "nearest_neighbours_Å": {"Ru–O": 1.91, "Mg–O": 2.05}, "neighbours": {"Mg": "6 O (4 at 2.05 and 2 at 2.07 Å) [MgO₆ octahedron, angles 79 to 101°]", "Ru": "6 O (2 at 1.91, 2 at 1.94 and 2 at 1.95 Å) [RuO₆ octahedron, angles 75 to 99°]", "O1": "2 Ru at 1.95 Å and 1 Mg at 2.07 Å", "O2": "2 Ru at 1.91 and 1.94 Å and 1 Mg at 2.05 Å"}, "shortest_distances_of_other_pairs_Å": {"Mg–Ru": 2.97, "Ru–Ru": 3.08}, "lowest_mixture_of_other_formulas": [{"formula": "Ru2O5", "space_group": "C2/c", "share_of_atoms": 0.778, "formation_energy_eV_per_atom": -1.031, "structure_is_from": "Alexandria"}, {"formula": "MgO", "space_group": "Fm-3m", "share_of_atoms": 0.222, "formation_energy_eV_per_atom": -2.973, "structure_is_from": "the Materials Project"}], "energy_above_that_mixture_meV_per_atom": -67}, "structure": {"cell": {"a": 4.603, "c": 9.024}, "sites": [["Mg", "2a", 0, 0, 0], ["Ru", "4e", 0, 0, 0.3291], ["O", "4f", 0.3176, 0.3176, 0], ["O", "8j", 0.2986, 0.2986, 0.3253]], "relaxed_in": "r²SCAN", "before_relaxation": {"source": "a calculated one from the Open Quantum Materials Database", "space_group": "P4_2/mnm", "cell": {"a": 4.598, "c": 9.051}, "sites": [["Mg", "2a", 0, 0, 0], ["Ru", "4e", 0, 0, 0.3291], ["O", "4f", 0.3154, 0.3154, 0], ["O", "8j", 0.2952, 0.2952, 0.3266]]}}, "notes_on_the_results": {"notes": ["Through its 6 O, Mg shares edges with 2 Ru, and corners with 8 Ru. Through its 6 O, Ru shares edges with 1 Mg and 1 Ru, and corners with 4 Mg and 4 Ru (Ru–O–Ru 134°).", "Another structure of this formula, one built by analogy with a form of SrRu₂O₆, in space group P-31m, lies 51 meV per atom above the crystal.", "The relaxed crystal is itself among the listed phases, one from OQMD.", "The band gap is indirect, from M to Γ. The least direct gap lies at A.", "Without a U, the gap in r²SCAN of a compound with moments on an open d shell can be several times too narrow."]}, "run_times": {"relaxation_and_ground_state": ["The learned potential PET-MAD, first guess at the structure, which DFT may not use (18 atoms): 18 s on 4 vCPUs (AMD EPYC).", "r²SCAN single point, 11 runs (18 atoms): from 7 s (144 k-points, light settings) to 63 s (486 k-points) on 4 vCPUs, summing to 4.4 min.", "r²SCAN single point, 9 runs (spin-polarised, light settings): from 8 s (18 atoms, 150 k-points) to 23 s (36 atoms, 72 k-points) on 16 vCPUs, summing to 2.2 min.", "r²SCAN relaxation, 5 runs: from 25 s (18 atoms, 192 k-points, spin-polarised, 6 steps) to 1.8 min (36 atoms, 100 k-points, spin-polarised, 6 steps) on 4 vCPUs, summing to 4.7 min.", "r²SCAN relaxation, 5 runs (spin-polarised): from 15 s (18 atoms, 192 k-points, 6 steps) to 39 s (36 atoms, 60 k-points, 7 steps) on 16 vCPUs, summing to 2.7 min.", "r²SCAN single point (18 atoms, 150 k-points, spin-polarised, light settings): 56 s on 16 vCPUs (AMD EPYC).", "r²SCAN single point with band energies, 2 runs (18 atoms, 192 k-points, spin-polarised): 30 s (bands at 9 k-points) and 63 s (bands at 72 k-points) on 4 vCPUs (Intel Xeon).", "Together these used 2.3 vCPU-hours."]}}